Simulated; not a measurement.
{"formula": "CoPt4", "space_group": "I4/m", "property": "optical response and colour of a metal", "method": {"name": "r²SCAN", "program": "dft", "known_error": "In our tests on 21 metals, its reflectance near 633 nm missed the measured one by 4 percentage points in the median, but by 19 to 28 in copper, TiN and AuAl₂, and in an earlier test by 38 in VN."}, "notes": ["The spectrum is that of independent particles, without local fields or spin–orbit coupling. The free electrons' damping isn't calculated, but taken as 0.1 eV. The transitions between bands are smeared by 0.1 eV, and their lifetimes, which would smooth peaks and dips, are left out.", "A reflectance is a flat surface's at normal incidence, and the colour is that of its mirror reflection in daylight. They and ε are means over polarisations. The film is free-standing and has that mean ε, and the sunlight is AM1.5G. The sphere is far smaller than the wavelength, and a value for a range is a mean over photon energy.", "These are the figures of the magnetic order that is given, and can change much with that order. The plasma energy and colour can be far off if the moments are false.", "The lowest plasmon is taken as the first energy at which ε₁ rises through zero with an ε₂ under 2, or under 5 if that zero is sharp.", "The remaining notes are on the crystal's structure and ground state.", "r²SCAN puts the magnetic metals Cr, Fe and Co too low in energy beside many of their compounds, so one that has been made can seem unstable, most of all where that element is among its competing phases.", "r²SCAN can give a metal moments that are too large, or that the real one lacks, and can choose the wrong order."], "caution": "The crystal's structure or ground state is in some doubt; see the notes after the results.", "structure": {"cell": {"a": 6.136, "c": 3.897}, "sites": [["Co", "2a", 0, 0, 0], ["Pt", "8h", 0.2023, 0.3966, 0]], "relaxed_in": "r²SCAN", "starting_structure": "a calculated one from the Alexandria database"}, "values": {"unscreened_plasma_energy_of_free_electrons_eV": 4.81, "polarisation_of_plasmon_and_onset": "none, as they are those of the mean ε", "lowest_plasmon_eV": null, "interband_onset_eV": null, "reflectance_percent": {"450 nm": 66, "550 nm": 68, "633 nm": 69, "650 nm": 69}, "permittivity_at_633_nm": {"ε1": -13, "ε2": 30}, "interband_ε2": {"0.5 eV": 112, "0.75 eV": 73, "1 eV": 65, "1.25 eV": 53, "1.5 eV": 43, "2 eV": 29, "3 eV": 15, "5 eV": 5.3}, "plasmonic_quality_−ε1/ε2_at_633_nm": 0.45, "colour_CIELAB": {"L*": 86, "a*": -1, "b*": 2, "C*": 2}, "sunlight_absorbed_by_an_opaque_piece_percent": 29, "daylight_through_a_10_nm_film_percent": 14, "width_of_hyperbolic_range_eV": 0.0, "absorption_of_a_small_sphere_in_water_um2_per_um3": {"400 to 700 nm": 11, "700 to 1350 nm": 2.8}, "mean_interband_ε2_from_800_to_2500_nm": 65}, "ground_state": {"method": "r²SCAN", "program": "dft", "energy_above_hull_meV_per_atom": 38, "magnetic_order": "ferromagnetic"}, "notes_on_the_results": {"notes": ["The mean ε₁ first rises through zero at 6.31 eV, but with an ε₂ of 3.7 that is too damped to count as a plasmon. With such a loss a zero counts only if its width is under a fifth of its energy, and this one's width is 2.42 eV. The mean ε has no plasmon up to 24 eV.", "The mean ε₂ of the transitions between bands is already over 1 at 0.3 eV, the lowest energy that is looked at, so no onset is given.", "The absorption of a small sphere of it in water has no strong, clear peak between 0.5 and 5 eV, but rises to 98 μm² per μm³ by 5 eV. The sphere's plasmon needs ε₁ near −3.5 and a small ε₂.", "The remaining notes are on the crystal's structure and ground state.", "Another structure of this formula, one from Alexandria in space group I4/mmm, lies 5 meV per atom below the crystal."]}, "run_times": {"this_property": ["r²SCAN single point with independent-particle optics (5 atoms, 1,215 k-points, 49 empty bands, spin-polarised): 14 min on 4 vCPUs (AMD EPYC)."]}}